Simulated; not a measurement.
{"material": "P-3m1 La₂O₃(0001) on Im-3m Nb(111)", "what": "A dielectric film's permittivity, and the inverse capacitance of its ideal interface, calculated in r²SCAN+rVV10", "check_against_measurements": "The interface capacitance from this method failed its check against measurements, so it is only an ideal, abrupt interface's and shouldn't be taken for a real device's. On six measured capacitors it did worse than guessing, being about 60 m²/F too low for two of amorphous Al₂O₃, for which sapphire stood in, and from 7 too low to 9 too high for the others. The permittivities were far better than guessing, but also missed the bars that were set beforehand: the static one through a few crystals with soft modes, and the electronic one narrowly.", "cell": {"method": "Both lattices are from r²SCAN+rVV10 in VASP, and the electrode is strained to fit the film. This is the pair's smallest fit, whose faces needn't be those that would grow. The learned potential PET-MAD, with D3's dispersion, relaxed 32 placings and chose the endings and how the two lie. r²SCAN+rVV10 in our DFT code then relaxed the stack to 0.01 eV/Å, within any symmetry that it nearly had, and with the electrode's last 3 Å held where that potential left it. The DFT runs have no spin. It wasn't searched for unstable modes, and nothing tests whether the two would react.", "film": {"bulk_lattice_lengths_A": [3.924, 3.924, 6.077], "atoms": 80, "thickness_between_outer_atoms_A": 22.7, "plane_at_the_interface_before_relaxing": "4 O"}, "electrode": {"bulk_lattice_lengths_A": [3.294, 3.294, 3.294], "atoms": 30, "thickness_between_outer_atoms_A": 8.4, "plane_at_the_interface_before_relaxing": "3 Nb", "strain_in_the_plane": "−2.7% and −2.7%"}, "shortest_distance_across": "2.08 Å, from the electrode's Nb to the film's O"}, "definitions": "The permittivity is along the film's normal. For a film of thickness t, 1/C per area is t/(ε ε₀) plus this one interface's inverse capacitance, and a capacitor's other interface adds its own. t counts from where the film would begin if all its atoms had the density of its middle, and each Å by which that plane is moved into the film adds 11.29/ε m²/F. A negative value only means that the film acts thinner than t. The added oxide thickness is the same quantity in Å of SiO₂. The electrode's imperfect screening is included. A small part of that, the Fermi level's rise within its bands, was worked out from its levels outside the program. Here t counts from 1.07 Å above the electrode's highest atom. Our DFT code's own output counts t from the input's dielectric_boundary, midway between the two sides, and lacks that small part, so it prints another value.", "with_relaxed_ions": {"method": "r²SCAN+rVV10, on 4×4 k-points with 0.15 eV of Gaussian smearing. A charged sheet over the film draws in 3×10¹² electrons per cm², and the values come from a straight line through the potential's change in the film. The ions relax in its field, at 0 K, with the film free along its normal and in shear but clamped in its plane. Constant forces cancel those that the first relaxation left.", "program": "Our DFT code (PAW, 500 eV)", "known_error": "The permittivity was a median of 4% from measurements at room temperature, on 39 crystals, but four of the five measured above 30 came out 18 to 110% too high. The inverse capacitance failed its check, and in trials on about 40 stacks a thicker film, a tighter relaxation or an electrode's finer k-mesh moved it by up to 0.8 m²/F, but for one that then fell into another structure.", "warnings": ["Some of these results are doubtful; see the notes after them."], "errors_from_the_lines_bend_and_any_leak_alone": {"permittivity": 0.3, "inverse_capacitance_m2_per_F": 0.07}, "static_permittivity": 25.1, "inverse_interface_capacitance_m2_per_F": -0.5, "added_oxide_thickness_A": -0.2, "notes_on_the_results": {"warnings": ["The gate stack's results may be inaccurate because the permittivity varies by 1.2% near the middle of the film. Use a thicker film of one material."]}}, "with_frozen_ions": {"method": "r²SCAN+rVV10, on 4×4 k-points with 0.15 eV of Gaussian smearing. A charged sheet over the film draws in 3×10¹² electrons per cm², and the values come from a straight line through the potential's change in the film. The ions are frozen.", "program": "Our DFT code (PAW, 500 eV)", "known_error": "The permittivity was 5% too high on average, against 36 measured crystals. This inverse capacitance wasn't compared with measurements. A k-mesh twice as fine moved it by up to 0.3 m²/F on ten electrodes. VASP repeated it within 0.5 on five of the six stacks that had a value in both codes.", "errors_from_the_lines_bend_and_any_leak_alone": {"permittivity": 0.01, "inverse_capacitance_m2_per_F": 0.1}, "electronic_permittivity": 4.42, "inverse_interface_capacitance_m2_per_F": -2.1, "added_oxide_thickness_A": -0.7}, "bulk_crystal": {"method": "The dielectric response of the film's bulk crystal in r²SCAN+rVV10, along the film's normal, at 0 K and in a fixed cell", "program": "our DFT code", "known_error": "Against measurements, the electronic value was 5% too high on average (41 crystals). The static one was a median of 5% off (43), but up to 60% too high where a mode is soft, and over three times too high in rutile.", "pressure_at_this_lattice_GPa": 0.3, "static_permittivity": 24.9, "electronic_permittivity": 4.42}, "structure": {"about": "As relaxed above. The first 80 atoms are the film's.", "cell_in_the_plane_A": [[7.848, 0.0], [-3.924, 6.797]], "symbols": "O La O La O O La O La O O La O La O O La O La O O La O La O O La O La O O La O La O O La O La O O La O La O O La O La O O La O La O O La O La O O La O La O O La O La O O La O La O O La O La O Nb Nb Nb Nb Nb Nb Nb Nb Nb Nb Nb Nb Nb Nb Nb Nb Nb Nb Nb Nb Nb Nb Nb Nb Nb Nb Nb Nb Nb Nb", "positions_A": "0.00 2.27 38.92; 1.96 1.13 38.31; 0.00 0.00 36.81; 0.00 2.27 35.33; 1.96 1.13 34.67; 0.00 2.27 32.88; 1.96 1.13 32.22; 0.00 0.00 30.73; 0.00 2.27 29.24; 1.96 1.13 28.58; 0.00 2.27 26.79; 1.96 1.13 26.14; 0.00 0.00 24.64; 0.00 2.27 23.15; 1.96 1.14 22.49; 0.00 2.27 20.69; 1.97 1.12 20.06; 7.69 -0.01 18.58; 0.00 2.27 17.16; 1.71 0.87 16.45; -1.96 5.66 38.92; 0.00 4.53 38.31; -1.96 3.40 36.81; -1.96 5.66 35.33; 0.00 4.53 34.67; -1.96 5.66 32.88; 0.00 4.53 32.22; -1.96 3.40 30.73; -1.96 5.66 29.24; 0.00 4.53 28.58; -1.96 5.66 26.80; 0.00 4.53 26.14; -1.96 3.40 24.64; -1.97 5.66 23.15; 0.00 4.53 22.49; -1.96 5.67 20.72; 0.01 4.54 20.06; -1.89 3.54 18.58; -1.78 5.40 16.95; 0.35 4.44 16.45; 3.92 2.27 38.92; 5.89 1.13 38.31; 3.92 0.00 36.81; 3.92 2.27 35.33; 5.89 1.13 34.67; 3.92 2.27 32.88; 5.89 1.13 32.22; 3.92 0.00 30.73; 3.92 2.26 29.24; 5.89 1.13 28.58; 3.92 2.27 26.80; 5.89 1.13 26.14; 3.92 0.00 24.65; 3.92 2.27 23.15; 5.89 1.13 22.49; 3.92 2.26 20.72; 5.87 1.13 20.06; 3.92 0.00 18.46; 3.61 2.23 16.95; 5.79 1.49 16.45; 1.96 5.66 38.92; 3.92 4.53 38.31; 1.96 3.40 36.81; 1.96 5.66 35.33; 3.92 4.53 34.66; 1.96 5.66 32.88; 3.92 4.53 32.22; 1.96 3.40 30.73; 1.96 5.66 29.24; 3.92 4.53 28.58; 1.96 5.66 26.80; 3.92 4.53 26.14; 1.96 3.40 24.64; 1.97 5.66 23.15; 3.92 4.53 22.48; 1.96 5.67 20.72; 3.92 4.53 20.02; 2.05 3.26 18.58; 2.09 5.95 16.95; 3.92 4.53 16.25; 1.31 4.53 6.00; -1.31 4.53 6.76; 0.00 2.27 7.61; 1.31 4.53 8.72; -1.33 4.54 9.65; 0.00 2.27 10.61; 1.31 4.53 11.61; -1.42 4.57 12.71; 0.00 2.27 13.39; 0.90 4.45 14.44; 1.31 0.00 6.00; 2.62 6.80 6.76; 3.92 4.53 7.61; -2.62 6.80 8.72; 2.62 6.78 9.65; 3.92 4.53 10.67; 1.31 0.00 11.61; 2.64 6.68 12.71; 3.92 4.53 14.12; 1.44 0.39 14.44; 5.23 2.27 6.00; 2.62 2.27 6.76; 0.00 6.80 7.61; 5.23 2.27 8.72; 2.63 2.28 9.65; 0.00 6.80 10.66; 5.23 2.26 11.61; 2.71 2.34 12.71; 0.00 6.80 13.53; 5.51 1.96 14.44"}, "run_times": ["structure search with the learned potential PET-MAD and D3 (110 atoms): 198 s on 16 vCPUs (AMD EPYC).", "r²SCAN+rVV10 relaxation of the stack in our DFT code (110 atoms): 450 s on 16 vCPUs (AMD EPYC).", "r²SCAN+rVV10 gating of the stack with frozen ions in our DFT code (110 atoms): 371 s on 16 vCPUs (AMD EPYC).", "r²SCAN+rVV10 gating of the stack with relaxed ions in our DFT code (110 atoms): 797 s on 32 vCPUs (AMD EPYC).", "r²SCAN+rVV10 dielectric response of the bulk crystal in our DFT code (5 atoms): 27 s on 16 vCPUs (AMD EPYC)."]}